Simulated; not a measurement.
{"formula": "Sr2Zn5Si3", "space_group": "P4mm", "property": "electric field gradients and quadrupole couplings", "method": {"name": "r²SCAN", "program": "dft", "known_error": "In our tests on 74 crystals, 83 quadrupole couplings of various elements lay typically 10% from the measured ones, and within 25% four times in five, though small ones can be far off."}, "notes": ["The gradients are for atoms at rest. Vzz is the tensor's principal value of largest size. A coupling is the size of eQVzz/h, for the isotope's tabulated quadrupole moment Q (Stone, IAEA, INDC(NDS)-0833, 2021). A site's number counts its element's sites in the structure's order."], "structure": {"cell": {"a": 4.244, "c": 10.594}, "sites": [["Sr", "1a", 0, 0, 0], ["Sr", "1b", 0.5, 0.5, 0.4931], ["Zn", "1a", 0, 0, 0.6123], ["Zn", "2c", 0.5, 0, 0.2447], ["Zn", "2c", 0.5, 0, 0.7501], ["Si", "1a", 0, 0, 0.3778], ["Si", "1b", 0.5, 0.5, 0.1116], ["Si", "1b", 0.5, 0.5, 0.8832]], "relaxed_in": "r²SCAN", "starting_structure": "a calculated one from the Materials Project"}, "values": {"sites": {"Sr1": {"Vzz_1e21_V_per_m2": 2.28, "asymmetry": 0.0, "isotope": "87Sr", "quadrupole_coupling_size_MHz": 16.8, "highest_NQR_line_MHz": 2.81}, "Sr2": {"Vzz_1e21_V_per_m2": 2.54, "asymmetry": 0.0, "isotope": "87Sr", "quadrupole_coupling_size_MHz": 18.7, "highest_NQR_line_MHz": 3.12}, "Zn1": {"Vzz_1e21_V_per_m2": -2.8, "asymmetry": 0.0, "Vzz_axis": "along c (towards a neighbouring Si)", "isotope": "67Zn", "quadrupole_coupling_size_MHz": 8.25, "highest_NQR_line_MHz": 2.48}, "Zn2": {"Vzz_1e21_V_per_m2": -2.76, "asymmetry": 0.36, "Vzz_axis": "along c", "isotope": "67Zn", "quadrupole_coupling_size_MHz": 8.13, "highest_NQR_line_MHz": 2.38}, "Zn3": {"Vzz_1e21_V_per_m2": -3.59, "asymmetry": 0.46, "Vzz_axis": "along c", "isotope": "67Zn", "quadrupole_coupling_size_MHz": 10.6, "highest_NQR_line_MHz": 3.06}, "Si1": {"Vzz_1e21_V_per_m2": -0.09, "asymmetry": 0.0}, "Si2": {"Vzz_1e21_V_per_m2": 1.51, "asymmetry": 0.0}, "Si3": {"Vzz_1e21_V_per_m2": 2.2, "asymmetry": 0.0}}}, "ground_state": {"method": "r²SCAN", "program": "dft", "energy_above_hull_meV_per_atom": 4, "magnetic_order": "none"}, "notes_on_the_results": {"notes": ["At Sr1, Sr2, Si1, Si2 and Si3, a coarser mesh of k-points may change the gradient by up to a quarter, or by 0.04 × 10²¹ V/m² where it is small."]}, "run_times": {"this_property": ["r²SCAN single point with electric field gradients (10 atoms, 2,000 k-points): 22 s on 16 vCPUs (AMD EPYC).", "r²SCAN single point with electric field gradients (10 atoms, 968 k-points): 33 s on 4 vCPUs (AMD EPYC).", "Together these used 8.1 vCPU-minutes."]}}